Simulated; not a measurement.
{"formula": "C7H12N2O6", "space_group": "P2_1", "property": "orbital make-up of the electronic states", "method": {"name": "r²SCAN+rVV10, with Löwdin's projections of the states", "program": "our DFT code", "known_error": "In our tests on 61 crystals, our DFT code and VASP agreed within 0.05 eV on a centre and 1 point on a share nine times in ten, but another choice of orbitals often changes a share by 10 to 60% of itself, and typically moves a centre by 0.1 eV, or by 0.3 for an early metal's d and 0.7 for a metal's p."}, "notes": ["Our DFT code projects the states on free atoms' orbitals, made orthogonal by Löwdin's method, and our own script averages over energy, so counts and shares are approximate.", "A shell's centre is the mean energy of the middle 80% of its filled states, over all its element's atoms, and its marks are the means around their 10% and 90% points. Its count includes its share of the bonds, so a formally empty shell has one too.", "Energies are from the valence-band top, and states are counted down to −12 eV. A shell may have gaps between its marks, so its centre is a mean and needn't be a level. Weight in a distant band can pull a mark far out, and the centre too.", "The shares of the highest filled and the lowest empty state are means over any states that are degenerate with them. Those within 0.3 eV can differ, since a flatter band nearby can outweigh that state.", "The rest of the states lies in shells that aren't named, such as most elements' outer s, or in no orbital, as between the atoms.", "The remaining notes are on the crystal's structure and ground state.", "In a crystal of molecules, the gap in r²SCAN+rVV10 was typically 35 to 45% narrower than by G₀W₀ in our tests."], "caution": "Some of these results are doubtful; see the notes after them.", "structure": {"cell": {"a": 6.136, "b": 6.199, "c": 12.677, "beta": 102.15}, "sites": [["C", "2a", 0.0255, 0, 0.1253], ["C", "2a", 0.0125, 0.3085, 0.4417], ["C", "2a", 0.1601, 0.2954, 0.5504], ["C", "2a", 0.1751, 0.6127, 0.8463], ["C", "2a", 0.2123, 0.326, 0.3933], ["C", "2a", 0.3508, 0.3055, 0.5004], ["C", "2a", 0.3867, 0.5417, 0.9233], ["H", "2a", -0.0025, 0.8904, 0.8019], ["H", "2a", 0.0717, 0.8206, 0.2628], ["H", "2a", 0.1266, 0.8935, 0.9335], ["H", "2a", 0.1852, 0.5818, 0.7628], ["H", "2a", 0.2598, 0.7684, 0.1799], ["H", "2a", 0.2749, 0.9334, 0.836], ["H", "2a", 0.3401, 0.8009, 0.5158], ["H", "2a", 0.3591, 0.165, 0.7319], ["H", "2a", 0.3729, 0.5688, 1.0068], ["H", "2a", 0.4145, 0.3703, 0.9125], ["H", "2a", 0.4557, 0.4878, 0.2551], ["H", "2a", 0.4692, 0.1293, 0.0922], ["O", "2a", 0.0842, 0.054, 0.0414], ["O", "2a", 0.132, 0.2811, 0.6443], ["O", "2a", 0.1917, 0.8044, 0.595], ["O", "2a", 0.2448, 0.3503, 0.3005], ["O", "2a", 0.438, 0.798, 0.4583], ["O", "2a", 0.4687, 0.0862, 0.7862], ["N", "2a", 0.1206, 0.8456, 0.192], ["N", "2a", 0.1424, 0.8488, 0.8565]], "relaxed_in": "r²SCAN+rVV10", "starting_structure": "a measured one from the Crystallography Open Database"}, "values": {"filled_shells": {"C 2p": {"electrons_per_atom": 2.4, "centre_eV": -5.85, "lower_mark_eV": -9.8, "upper_mark_eV": -2.4}, "H 1s": {"electrons_per_atom": 0.5, "centre_eV": -6.91, "lower_mark_eV": -10.8, "upper_mark_eV": -3.6}, "O 2p": {"electrons_per_atom": 4.8, "centre_eV": -4.28, "lower_mark_eV": -8.5, "upper_mark_eV": -0.9}, "N 2p": {"electrons_per_atom": 4.1, "centre_eV": -6.73, "lower_mark_eV": -9.7, "upper_mark_eV": -1.6}}, "shares_within_0.3_eV_of_the_valence_band_top_percent": {"O 2p": 70, "C 2p": 24, "H 1s": 1, "N 2p": 1, "the rest": 4}, "shares_within_0.3_eV_of_the_conduction_band_bottom_percent": {"C 2p": 69, "O 2p": 28, "the rest": 3}, "shares_of_the_highest_filled_state_percent": {"O 2p": 70, "C 2p": 24, "N 2p": 1, "H 1s": 1, "the rest": 3}, "shares_of_the_lowest_empty_state_percent": {"C 2p": 70, "O 2p": 27, "the rest": 3}}, "ground_state": {"method": "r²SCAN+rVV10", "program": "our DFT code", "energy_above_hull_meV_per_atom": 184, "magnetic_order": "none"}, "notes_on_the_results": {"notes": ["What a shell has below the lowest energy that is counted, as in the 2s bands of N, O and F, is left out, so its count can be short. That limit may run through a band here, so the marks and centres of H 1s may depend on it.", "The remaining notes are on the crystal's structure and ground state.", "Its volume ends 6% smaller than in the measured structure from which it began. The calculation leaves out thermal and zero-point expansion."]}, "run_times": {"this_property": ["Our DFT code, r²SCAN+rVV10 single point with density of states (54 atoms, 60 k-points, 450-point k-mesh for the density of states): 2.0 min on 16 vCPUs (AMD EPYC)."]}}